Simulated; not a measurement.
{"formula": "TaZnGa", "space_group": "Amm2", "property": "optical response and colour of a metal", "method": {"name": "r²SCAN", "program": "dft", "known_error": "In our tests on 21 metals, its reflectance near 633 nm missed the measured one by 4 percentage points in the median, but by 19 to 28 in copper, TiN and AuAl₂, and in an earlier test by 38 in VN."}, "notes": ["The spectrum is that of independent particles, without local fields or spin–orbit coupling. The free electrons' damping isn't calculated, but taken as 0.1 eV. The transitions between bands are smeared by 0.1 eV, and their lifetimes, which would smooth peaks and dips, are left out.", "A reflectance is a flat surface's at normal incidence, and the colour is that of its mirror reflection in daylight. They and ε are means over polarisations. The film is free-standing and has that mean ε, and the sunlight is AM1.5G. The sphere is far smaller than the wavelength, and a value for a range is a mean over photon energy.", "The lowest plasmon is taken as the first energy at which ε₁ rises through zero with an ε₂ under 2, or under 5 if that zero is sharp. The strongest peak of energy loss can lie far higher. Over 8 eV ε₁ often grazes zero, so the plasmon can be many eV wide, and another zero could have counted. Its energy hasn't been tested against measurement."], "values": {"unscreened_plasma_energy_of_free_electrons_eV": 2.91, "least_unscreened_plasma_energy_over_polarisations_eV": 2.64, "polarisation_of_plasmon_and_onset": "along a", "lowest_plasmon_eV": 17.03, "interband_onset_eV": null, "reflectance_percent": {"450 nm": 49, "550 nm": 53, "633 nm": 54, "650 nm": 54}, "permittivity_at_633_nm": {"ε1": 5.2, "ε2": 24}, "interband_ε2": {"0.5 eV": 45, "0.75 eV": 38, "1 eV": 38, "1.25 eV": 31, "1.5 eV": 26, "2 eV": 23, "3 eV": 16, "5 eV": 14}, "colour_CIELAB": {"L*": 78, "a*": -1, "b*": 3, "C*": 3}, "sunlight_absorbed_by_an_opaque_piece_percent": 45, "daylight_through_a_10_nm_film_percent": 20, "width_of_hyperbolic_range_eV": 0.0, "absorption_of_a_small_sphere_in_water_um2_per_um3": {"400 to 700 nm": 12, "700 to 1350 nm": 4.1}, "mean_interband_ε2_from_800_to_2500_nm": 35}, "structure": {"cell": {"a": 8.299, "b": 5, "c": 8.57}, "sites": [["Ta", "4c", 0.1889, 0, 0], ["Ta", "4c", 0.3157, 0, 0.3302], ["Zn", "2a", 0, 0, 0.4933], ["Zn", "2b", 0.5, 0, 0.8316], ["Zn", "4d", 0, 0.2393, 0.2528], ["Ga", "4c", 0.2416, 0, 0.6684], ["Ga", "4e", 0.5, 0.2427, 0.0752]], "relaxed_in": "r²SCAN", "starting_structure": "a guess, made by putting other elements into another crystal's structure, and relaxing or resizing it with learned potentials"}, "ground_state": {"method": "r²SCAN", "program": "dft", "energy_above_hull_meV_per_atom": 15, "magnetic_order": "none"}, "notes_on_the_results": {"notes": ["The free electrons' plasma energy is 2.91 eV (3.4 along a, 2.6 along b and 2.7 along c). The plasmon is given for light polarised along a, where the crystal conducts best. That polarisation's ε₁ first rises through zero at 0.68 eV, but with an ε₂ of 45 that is too damped to count as a plasmon. The lowest zero that is sharp, or has little loss, is the plasmon at 17.03 eV.", "For light polarised along a, the ε₂ of the transitions between bands is already over 1 at 0.3 eV, the lowest energy that is looked at, so no onset is given. A clear window, in which it stays under 1 just above the plasmon, is looked for only where the plasmon lies under 5 eV.", "At 633 nm, depending on the polarisation, it reflects 57% along a, 52% along b and 52% along c, a contrast of 5 points.", "The absorption of a small sphere of it in water has no strong, clear peak between 0.5 and 5 eV, but rises to 38 μm² per μm³ by 5 eV. The sphere's plasmon needs ε₁ near −3.5 and a small ε₂.", "From 0.37 eV to 0.67 eV, ε₁ is negative for one polarisation and positive for another, and that is the widest of several such stretches. But to count as hyperbolic it has to be larger in size than ε₂ in both, and no such range is 0.05 eV wide. Within that stretch it comes nearest at 0.46 eV, where ε is −21 + 68i along a, 14 + 45i along b and 15 + 50i along c.", "The remaining notes are on the crystal's structure and ground state.", "The crystal lies 15 meV per atom above another structure of this formula, one from our own calculations in space group P4_122."]}, "run_times": {"this_property": ["r²SCAN single point with independent-particle optics (12 atoms, 384 k-points, 192-point k-mesh for the optics, 152 bands, k·p interpolation between the k-points): 3.2 min on 4 vCPUs (AMD EPYC)."]}}